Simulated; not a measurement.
{"series": "Core levels after adsorption of HfCl4 on β-Si₃N₄(0001)", "what_changes": "how the surface is ended", "about": "These values are gathered from the members' own records, and the series may have further members that aren't given here. A pair of members is compared in the methods that have both. The methods disagree on it if two put it in opposite orders, each by more than any stated margin, and it's otherwise too close to tell if one is within that margin. Signs are counted likewise. A percentage is null where the mean size is within the margin. Agreement between methods doesn't show that they're right.", "quantities": [{"quantity": "Hf 4f7/2 binding energy from the clean face's vacuum level, in eV", "methods_and_checks": ["Plane-wave PAW DFT in VASP 6.6.1, as the difference of total energies with and without a core hole, corrected on a surface for the hole's periodic images. Each functional takes the same structure, which r²SCAN+rVV10 in our DFT code relaxed, mostly from a learned potential's proposal. Each element's binding energies are tied to one measured line, so the functionals' agreement on their size shows little, and it's their changes between members that test them. The runs have a frozen core, and on our test molecules r²SCAN's 2p shifts of Al, Si, P and S were on average 6 to 7% larger than all-electron PySCF's, by up to 0.6 eV, and some metals' were off by as large a share or more. A small shift whose initial- and final-state parts nearly cancel can be off by a larger one. A member with unlike atoms of an element gives the sort that its note names. Unless the quantity names an element, that atom can be of another element from one member to the next, as the one that binds comes first. Outside metals each face has its own zero, its vacuum level, so a change of binding energy between faces includes that of their potentials, and spectra wouldn't show it as it stands. Members can differ in their site and coverage, and their own records have the known errors."], "members": [{"member": "bare β-Si₃N₄(0001)", "note": "4f7/2 of Hf in HfCl4, bonded to 4 Cl, and to 3 N of the surface; its own record has a doubt; its sort is unchecked against measurements. Its energy was slow to settle, probably as electrons drifted into a level that the hole pulls down, so every functional's value may include some or all of that transfer.", "r²SCAN": 22.54, "HSE06": 22.55, "PBEsol": 22.14}, {"member": "β-Si₃N₄(0001) with 6.0 F and 6.0 NH per nm²", "note": "4f7/2 of Hf in HfCl4, bonded to 4 Cl, and to F of the surface; its sort is unchecked against measurements", "r²SCAN": 23.15, "HSE06": 23.16, "PBEsol": 22.73}, {"member": "β-Si₃N₄(0001) with 6.0 Si–H and 6.0 NH per nm²", "note": "4f7/2 of Hf in HfCl4, bonded to H and 4 Cl; its own record has a doubt; its sort is unchecked against measurements. Its energy was slow to settle, probably as electrons drifted into a level that the hole pulls down, so every functional's value may include some or all of that transfer.", "r²SCAN": 22.66, "HSE06": 22.69, "PBEsol": 22.23}, {"member": "β-Si₃N₄(0001) with 6.0 NH₂ and 6.0 NH per nm²", "note": "4f7/2 of Hf in HfCl4, bonded to 4 Cl, and to N of the surface; its sort is unchecked against measurements", "r²SCAN": 20.35, "HSE06": 20.33, "PBEsol": 19.98}, {"member": "β-Si₃N₄(0001) with 6.0 OH and 6.0 NH per nm²", "note": "4f7/2 of Hf in HfCl4, bonded to 4 Cl, and to O of the surface; its sort is unchecked against measurements", "r²SCAN": 22.89, "HSE06": 22.88, "PBEsol": 22.48}], "agreement": {"margin": 0.1, "all methods": {"on_each_member's_sign": {"agree": 5, "disagree": 0}, "on_each_pair's_order": {"agree": 9, "disagree": 0, "too_close_to_tell": 1}}, "HSE06 against r²SCAN": {"on_each_member's_sign": {"agree": 5, "disagree": 0}, "on_each_pair's_order": {"agree": 10, "disagree": 0}, "mean_difference": 0.004, "mean_absolute_difference_as_percent_of_the_mean_size": 0.1, "mean_absolute_difference_in_changes_between_members_as_percent_of_their_mean_size": 2.0}, "PBEsol against r²SCAN": {"on_each_member's_sign": {"agree": 5, "disagree": 0}, "on_each_pair's_order": {"agree": 9, "disagree": 0, "too_close_to_tell": 1}, "mean_difference": -0.406, "mean_absolute_difference_as_percent_of_the_mean_size": 1.8, "mean_absolute_difference_in_changes_between_members_as_percent_of_their_mean_size": 2.4}}}, {"quantity": "shift from free HfCl4's Hf bonded to 4 Cl, in eV", "methods_and_checks": ["Plane-wave PAW DFT in VASP 6.6.1, as the difference of total energies with and without a core hole, corrected on a surface for the hole's periodic images. Each functional takes the same structure, which r²SCAN+rVV10 in our DFT code relaxed, mostly from a learned potential's proposal. Each element's binding energies are tied to one measured line, so the functionals' agreement on their size shows little, and it's their changes between members that test them. The runs have a frozen core, and on our test molecules r²SCAN's 2p shifts of Al, Si, P and S were on average 6 to 7% larger than all-electron PySCF's, by up to 0.6 eV, and some metals' were off by as large a share or more. A small shift whose initial- and final-state parts nearly cancel can be off by a larger one. A member with unlike atoms of an element gives the sort that its note names. Unless the quantity names an element, that atom can be of another element from one member to the next, as the one that binds comes first. Outside metals each face has its own zero, its vacuum level, so a change of binding energy between faces includes that of their potentials, and spectra wouldn't show it as it stands. Members can differ in their site and coverage, and their own records have the known errors."], "members": [{"member": "bare β-Si₃N₄(0001)", "note": "4f7/2 of Hf in HfCl4, bonded to 4 Cl, and to 3 N of the surface; counted from free HfCl4's Hf bonded to 4 Cl; its own record has a doubt; its sort is unchecked against measurements. Its energy was slow to settle, probably as electrons drifted into a level that the hole pulls down, so every functional's value may include some or all of that transfer.", "r²SCAN": -1.73, "HSE06": -1.72, "PBEsol": -1.75}, {"member": "β-Si₃N₄(0001) with 6.0 F and 6.0 NH per nm²", "note": "4f7/2 of Hf in HfCl4, bonded to 4 Cl, and to F of the surface; counted from free HfCl4's Hf bonded to 4 Cl; its sort is unchecked against measurements", "r²SCAN": -1.11, "HSE06": -1.1, "PBEsol": -1.15}, {"member": "β-Si₃N₄(0001) with 6.0 Si–H and 6.0 NH per nm²", "note": "4f7/2 of Hf in HfCl4, bonded to H and 4 Cl; counted from free HfCl4's Hf bonded to 4 Cl; its own record has a doubt; its sort is unchecked against measurements. Its energy was slow to settle, probably as electrons drifted into a level that the hole pulls down, so every functional's value may include some or all of that transfer.", "r²SCAN": -1.61, "HSE06": -1.58, "PBEsol": -1.66}, {"member": "β-Si₃N₄(0001) with 6.0 NH₂ and 6.0 NH per nm²", "note": "4f7/2 of Hf in HfCl4, bonded to 4 Cl, and to N of the surface; counted from free HfCl4's Hf bonded to 4 Cl; its sort is unchecked against measurements", "r²SCAN": -3.92, "HSE06": -3.93, "PBEsol": -3.91}, {"member": "β-Si₃N₄(0001) with 6.0 OH and 6.0 NH per nm²", "note": "4f7/2 of Hf in HfCl4, bonded to 4 Cl, and to O of the surface; counted from free HfCl4's Hf bonded to 4 Cl; its sort is unchecked against measurements", "r²SCAN": -1.38, "HSE06": -1.38, "PBEsol": -1.4}], "agreement": {"margin": 0.1, "all methods": {"on_each_member's_sign": {"agree": 5, "disagree": 0}, "on_each_pair's_order": {"agree": 9, "disagree": 0, "too_close_to_tell": 1}}, "HSE06 against r²SCAN": {"on_each_member's_sign": {"agree": 5, "disagree": 0}, "on_each_pair's_order": {"agree": 10, "disagree": 0}, "mean_difference": 0.008, "mean_absolute_difference_as_percent_of_the_mean_size": 0.6, "mean_absolute_difference_in_changes_between_members_as_percent_of_their_mean_size": 1.5}, "PBEsol against r²SCAN": {"on_each_member's_sign": {"agree": 5, "disagree": 0}, "on_each_pair's_order": {"agree": 9, "disagree": 0, "too_close_to_tell": 1}, "mean_difference": -0.024, "mean_absolute_difference_as_percent_of_the_mean_size": 1.4, "mean_absolute_difference_in_changes_between_members_as_percent_of_their_mean_size": 2.3}}}, {"quantity": "Cl 2p3/2 binding energy from the clean face's vacuum level, in eV", "methods_and_checks": ["Plane-wave PAW DFT in VASP 6.6.1, as the difference of total energies with and without a core hole, corrected on a surface for the hole's periodic images. Each functional takes the same structure, which r²SCAN+rVV10 in our DFT code relaxed, mostly from a learned potential's proposal. Each element's binding energies are tied to one measured line, so the functionals' agreement on their size shows little, and it's their changes between members that test them. The runs have a frozen core, and on our test molecules r²SCAN's 2p shifts of Al, Si, P and S were on average 6 to 7% larger than all-electron PySCF's, by up to 0.6 eV, and some metals' were off by as large a share or more. A small shift whose initial- and final-state parts nearly cancel can be off by a larger one. A member with unlike atoms of an element gives the sort that its note names. Unless the quantity names an element, that atom can be of another element from one member to the next, as the one that binds comes first. Outside metals each face has its own zero, its vacuum level, so a change of binding energy between faces includes that of their potentials, and spectra wouldn't show it as it stands. Members can differ in their site and coverage, and their own records have the known errors."], "members": [{"member": "bare β-Si₃N₄(0001)", "note": "2p3/2 of Cl in HfCl4, bonded to Hf, and to Si of the surface; its own record has a doubt; its sort is unchecked against measurements", "r²SCAN": 205.33, "HSE06": 205.32, "PBEsol": 205.34}, {"member": "β-Si₃N₄(0001) with 6.0 F and 6.0 NH per nm²", "note": "2p3/2 of Cl in HfCl4, bonded to Hf; its sort is unchecked against measurements", "r²SCAN": 204.71, "HSE06": 204.71, "PBEsol": 204.69}, {"member": "β-Si₃N₄(0001) with 6.0 Si–H and 6.0 NH per nm²", "note": "2p3/2 of Cl in HfCl4, bonded to Hf; its sort is unchecked against measurements", "r²SCAN": 204.38, "HSE06": 204.38, "PBEsol": 204.37}, {"member": "β-Si₃N₄(0001) with 6.0 NH₂ and 6.0 NH per nm²", "note": "2p3/2 of Cl in HfCl4, bonded to Hf; its sort is unchecked against measurements", "r²SCAN": 202.16, "HSE06": 202.15, "PBEsol": 202.2}, {"member": "β-Si₃N₄(0001) with 6.0 OH and 6.0 NH per nm²", "note": "2p3/2 of Cl in HfCl4, bonded to Hf; its sort is unchecked against measurements", "r²SCAN": 204.39, "HSE06": 204.38, "PBEsol": 204.43}], "agreement": {"margin": 0.1, "all methods": {"on_each_member's_sign": {"agree": 5, "disagree": 0}, "on_each_pair's_order": {"agree": 9, "disagree": 0, "too_close_to_tell": 1}}, "HSE06 against r²SCAN": {"on_each_member's_sign": {"agree": 5, "disagree": 0}, "on_each_pair's_order": {"agree": 9, "disagree": 0, "too_close_to_tell": 1}, "mean_difference": -0.006, "mean_absolute_difference_as_percent_of_the_mean_size": 0.0, "mean_absolute_difference_in_changes_between_members_as_percent_of_their_mean_size": 0.4}, "PBEsol against r²SCAN": {"on_each_member's_sign": {"agree": 5, "disagree": 0}, "on_each_pair's_order": {"agree": 9, "disagree": 0, "too_close_to_tell": 1}, "mean_difference": 0.012, "mean_absolute_difference_as_percent_of_the_mean_size": 0.0, "mean_absolute_difference_in_changes_between_members_as_percent_of_their_mean_size": 2.5}}}, {"quantity": "shift from free HfCl4's Cl bonded to Hf, in eV", "methods_and_checks": ["Plane-wave PAW DFT in VASP 6.6.1, as the difference of total energies with and without a core hole, corrected on a surface for the hole's periodic images. Each functional takes the same structure, which r²SCAN+rVV10 in our DFT code relaxed, mostly from a learned potential's proposal. Each element's binding energies are tied to one measured line, so the functionals' agreement on their size shows little, and it's their changes between members that test them. The runs have a frozen core, and on our test molecules r²SCAN's 2p shifts of Al, Si, P and S were on average 6 to 7% larger than all-electron PySCF's, by up to 0.6 eV, and some metals' were off by as large a share or more. A small shift whose initial- and final-state parts nearly cancel can be off by a larger one. A member with unlike atoms of an element gives the sort that its note names. Unless the quantity names an element, that atom can be of another element from one member to the next, as the one that binds comes first. Outside metals each face has its own zero, its vacuum level, so a change of binding energy between faces includes that of their potentials, and spectra wouldn't show it as it stands. Members can differ in their site and coverage, and their own records have the known errors."], "members": [{"member": "bare β-Si₃N₄(0001)", "note": "2p3/2 of Cl in HfCl4, bonded to Hf, and to Si of the surface; counted from free HfCl4's Cl bonded to Hf; its own record has a doubt; its sort is unchecked against measurements", "r²SCAN": -0.79, "HSE06": -0.83, "PBEsol": -0.8}, {"member": "β-Si₃N₄(0001) with 6.0 F and 6.0 NH per nm²", "note": "2p3/2 of Cl in HfCl4, bonded to Hf; counted from free HfCl4's Cl bonded to Hf; its sort is unchecked against measurements", "r²SCAN": -1.42, "HSE06": -1.44, "PBEsol": -1.45}, {"member": "β-Si₃N₄(0001) with 6.0 Si–H and 6.0 NH per nm²", "note": "2p3/2 of Cl in HfCl4, bonded to Hf; counted from free HfCl4's Cl bonded to Hf; its sort is unchecked against measurements", "r²SCAN": -1.75, "HSE06": -1.77, "PBEsol": -1.77}, {"member": "β-Si₃N₄(0001) with 6.0 NH₂ and 6.0 NH per nm²", "note": "2p3/2 of Cl in HfCl4, bonded to Hf; counted from free HfCl4's Cl bonded to Hf; its sort is unchecked against measurements", "r²SCAN": -3.97, "HSE06": -4.0, "PBEsol": -3.93}, {"member": "β-Si₃N₄(0001) with 6.0 OH and 6.0 NH per nm²", "note": "2p3/2 of Cl in HfCl4, bonded to Hf; counted from free HfCl4's Cl bonded to Hf; its sort is unchecked against measurements", "r²SCAN": -1.74, "HSE06": -1.77, "PBEsol": -1.71}], "agreement": {"margin": 0.1, "all methods": {"on_each_member's_sign": {"agree": 5, "disagree": 0}, "on_each_pair's_order": {"agree": 9, "disagree": 0, "too_close_to_tell": 1}}, "HSE06 against r²SCAN": {"on_each_member's_sign": {"agree": 5, "disagree": 0}, "on_each_pair's_order": {"agree": 9, "disagree": 0, "too_close_to_tell": 1}, "mean_difference": -0.028, "mean_absolute_difference_as_percent_of_the_mean_size": 1.4, "mean_absolute_difference_in_changes_between_members_as_percent_of_their_mean_size": 0.7}, "PBEsol against r²SCAN": {"on_each_member's_sign": {"agree": 5, "disagree": 0}, "on_each_pair's_order": {"agree": 9, "disagree": 0, "too_close_to_tell": 1}, "mean_difference": 0.002, "mean_absolute_difference_as_percent_of_the_mean_size": 1.3, "mean_absolute_difference_in_changes_between_members_as_percent_of_their_mean_size": 2.8}}}, {"quantity": "shift from the substrate's own line, of a surface atom that the species has changed, in eV", "methods_and_checks": ["Plane-wave PAW DFT in VASP 6.6.1, as the difference of total energies with and without a core hole, corrected on a surface for the hole's periodic images. Each functional takes the same structure, which r²SCAN+rVV10 in our DFT code relaxed, mostly from a learned potential's proposal. Each element's binding energies are tied to one measured line, so the functionals' agreement on their size shows little, and it's their changes between members that test them. The runs have a frozen core, and on our test molecules r²SCAN's 2p shifts of Al, Si, P and S were on average 6 to 7% larger than all-electron PySCF's, by up to 0.6 eV, and some metals' were off by as large a share or more. A small shift whose initial- and final-state parts nearly cancel can be off by a larger one. A member with unlike atoms of an element gives the sort that its note names. Unless the quantity names an element, that atom can be of another element from one member to the next, as the one that binds comes first. Outside metals each face has its own zero, its vacuum level, so a change of binding energy between faces includes that of their potentials, and spectra wouldn't show it as it stands. Members can differ in their site and coverage, and their own records have the known errors."], "members": [{"member": "bare β-Si₃N₄(0001)", "note": "2p3/2 of surface Si bonded to 3 N, and to Cl of the species; its own record has a doubt; its sort is unchecked against measurements", "r²SCAN": 0.78, "HSE06": 0.82, "PBEsol": 0.74}, {"member": "β-Si₃N₄(0001) with 6.0 NH₂ and 6.0 NH per nm²", "note": "1s of surface N bonded to H and Si, and to Hf of the species; its sort is unchecked against measurements", "r²SCAN": 0.15, "HSE06": 0.16, "PBEsol": 0.13}, {"member": "β-Si₃N₄(0001) with 6.0 OH and 6.0 NH per nm²", "note": "1s of surface N bonded to 2 H and 2 Si; its sort is unchecked against measurements", "r²SCAN": 3.03, "HSE06": 3.05, "PBEsol": 2.81}], "agreement": {"margin": 0.1, "all methods": {"on_each_member's_sign": {"agree": 3, "disagree": 0}, "on_each_pair's_order": {"agree": 3, "disagree": 0}}, "HSE06 against r²SCAN": {"on_each_member's_sign": {"agree": 3, "disagree": 0}, "on_each_pair's_order": {"agree": 3, "disagree": 0}, "mean_difference": 0.0233, "mean_absolute_difference_as_percent_of_the_mean_size": 1.8, "mean_absolute_difference_in_changes_between_members_as_percent_of_their_mean_size": 1.0}, "PBEsol against r²SCAN": {"on_each_member's_sign": {"agree": 3, "disagree": 0}, "on_each_pair's_order": {"agree": 3, "disagree": 0}, "mean_difference": -0.0933, "mean_absolute_difference_as_percent_of_the_mean_size": 7.1, "mean_absolute_difference_in_changes_between_members_as_percent_of_their_mean_size": 6.9}}}]}